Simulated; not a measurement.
{"formula": "Ag2ScInO4", "space_group": "P-3m1", "property": "relaxed structure and formation energy", "method": {"name": "r²SCAN", "program": "dft", "known_error": "On oxides and halides in our tests, it missed measured formation enthalpies by 0.07 eV per atom and volumes by 1% on average. Its competing phases and elements may have used any of our builds. Put on one zero, their energies agreed within 0.13 meV per atom in nine of ten, but about one magnetic run in fifty ended in another state."}, "notes": ["A learned potential took the relaxation's first steps, and DFT finished it. No distortion of lower symmetry was looked for, except any that an order of spins or orbitals brings, so the crystal may be unstable against one.", "The hull is built from a list of measured and predicted phases of these elements, in the same method. Most of those were relaxed by a learned potential and then loosely by DFT, which in a few left the potential's cell as it was.", "In our tests the cohesive energies of 22 transition metals missed by 0.4 eV per atom on average, and a compound carries its elements' errors in proportion.", "A label such as O1 counts that element's sites, in the structure's order.", "Our list of phases has no other structure of this formula, so none was compared.", "r²SCAN puts Cu's and Ag's filled d levels too high, so such a compound's gap is typically 0.8 to 1.5 eV too narrow, and can close."], "values": {"formation_energy_eV_per_atom": -1.868, "energy_above_hull_meV_per_atom": 3, "cohesive_energy_eV_per_atom": 4.81, "band_gap_eV": 1.26, "gap_is_direct": false, "least_direct_gap_eV": 2.06, "density_g_per_cm3": 6.4, "volume_Å3_per_atom": 14.26, "magnetic_order": "none", "dimensions_of_bonding": 3, "is_polar": false, "nearest_neighbours_Å": {"Ag–O": 2.07, "Sc–O": 2.13, "In–O": 2.17}, "neighbours": {"Ag": "2 O at 2.07 and 2.09 Å (180° apart)", "Sc": "6 O at 2.13 Å [ScO₆ octahedron, angles 81 to 99°]", "In": "6 O at 2.17 Å [InO₆ octahedron, angles 83 to 97°]", "O1": "1 Ag at 2.07 Å and 3 Sc at 2.13 Å", "O2": "1 Ag at 2.09 Å and 3 In at 2.17 Å"}, "shortest_distances_of_other_pairs_Å": {"Ag–Ag": 3.24, "Sc–Sc": 3.24, "In–In": 3.24, "Ag–Sc": 3.61, "Ag–In": 3.69}, "lowest_mixture_of_other_formulas": [{"formula": "AgInO2", "space_group": "P6_3/mmc", "share_of_atoms": 0.5, "formation_energy_eV_per_atom": -1.243, "structure_is_from": "the Materials Project"}, {"formula": "AgScO2", "space_group": "P6_3/mmc", "share_of_atoms": 0.5, "formation_energy_eV_per_atom": -2.498, "structure_is_from": "the Materials Project"}], "energy_above_that_mixture_meV_per_atom": 3}, "structure": {"cell": {"a": 3.243, "c": 12.524}, "sites": [["Ag", "2d", "1/3", "2/3", 0.246], ["Sc", "1a", 0, 0, 0], ["In", "1b", 0, 0, 0.5], ["O", "2d", "1/3", "2/3", 0.0805], ["O", "2d", "1/3", "2/3", 0.4126]], "relaxed_in": "r²SCAN", "before_relaxation": {"source": "a calculated one from the Open Quantum Materials Database", "space_group": "P-3m1", "cell": {"a": 3.231, "c": 12.621}, "sites": [["Ag", "2d", "1/3", "2/3", 0.2454], ["Sc", "1a", 0, 0, 0], ["In", "1b", 0, 0, 0.5], ["O", "2d", "1/3", "2/3", 0.0805], ["O", "2d", "1/3", "2/3", 0.4114]]}}, "notes_on_the_results": {"notes": ["Through its 6 O, Sc shares edges with 6 Sc. Through its 6 O, In shares edges with 6 In. That count leaves out Ag.", "The formation energy is relative to fcc Ag, hcp Sc (ferromagnetic in r²SCAN, unlike the real metal; the moments lower that metal by about 40 meV per Sc atom), tetragonal In and O₂ molecules.", "No lower state came from starting with parallel or opposed spins.", "The band gap is indirect, from L to Γ. The least direct gap lies at Γ."]}, "run_times": {"relaxation_and_ground_state": ["The learned potential PET-MAD, first guess at the structure, which DFT may not use (8 atoms): 12 s on 4 vCPUs (AMD EPYC).", "r²SCAN single point, 4 runs: from 5 s (8 atoms, 72 k-points, light settings) to 13 s (16 atoms, 36 k-points, spin-polarised, light settings) on 4 vCPUs (AMD EPYC), summing to 34 s.", "r²SCAN relaxation (8 atoms, 98 k-points, 5 steps): 8 s on 4 vCPUs (AMD EPYC).", "r²SCAN single point with band energies, 4 runs (8 atoms, 98 k-points): from 6 s (bands at 9 k-points) to 11 s (bands at 33 k-points) on 4 vCPUs (AMD EPYC), summing to 33 s.", "Together these used 5.8 vCPU-minutes."]}}